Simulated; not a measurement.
{"formula": "Ca5MgSe6", "space_group": "C2/m", "property": "large polarons", "method": {"name": "r²SCAN+rVV10, by Fröhlich's model and Feynman's solution of it, from the band masses, the Born charges and the vibrations at Γ, with the response to a field in r²SCAN", "program": "dft", "known_error": "In our tests on six simple semiconductors and halides, the electrons' coupling lay within 20% of the value that follows from measurements in five (listed by Devreese, arXiv:cond-mat/0004497) and was half of it in CuCl (whose measured phonon we took from memory), and holes, edges of d or f bands and compounds of Pb, Bi or Po weren't tested."}, "notes": ["Spin–orbit coupling is left out. Where an edge is made of the levels of Se, other than s levels, it can change that carrier's mass severalfold, and the other values change with the mass.", "Masses are in electron masses, at the polar phonons' energy from each band edge, and α is the Fröhlich coupling. The model leaves out short-range forces, which can trap a carrier whatever its α.", "Here k is in the reciprocal vectors of the cell that is given.", "The remaining notes are on the crystal's structure and ground state.", "The gap in r²SCAN+rVV10 is typically 20 to 30% too narrow, by our tests."], "caution": "Some of these results are doubtful; see the notes after them.", "values": {"electron_frohlich_coupling": null, "electron_polaron_binding_meV": null, "electron_polaron_mass_m_e": null, "hole_frohlich_coupling": 1.79, "hole_polaron_binding_meV": 61, "hole_polaron_mass_m_e": 1.1, "mean_longitudinal_polar_phonon_meV": 33}, "structure": {"cell": {"a": 7.151, "b": 12.388, "c": 7.148, "beta": 109.49}, "sites": [["Ca", "2a", 0, 0, 0], ["Ca", "4g", 0, 0.3319, 0], ["Ca", "4h", 0, 0.1663, 0.5], ["Mg", "2d", 0, 0.5, 0.5], ["Se", "4i", 0.2591, 0, 0.7428], ["Se", "8j", 0.2426, 0.3386, 0.7437]], "relaxed_in": "r²SCAN+rVV10", "starting_structure": "a calculated one from the Alexandria database"}, "ground_state": {"method": "r²SCAN+rVV10", "program": "dft", "energy_above_hull_meV_per_atom": 19, "magnetic_order": "none"}, "notes_on_the_results": {"notes": ["ε∞ is 5.24 and ε₀ is 12.4, and 1/ε∞ − 1/ε₀, as a mean over directions, is 0.110. The longitudinal polar modes that screen most lie at about 34 meV.", "Electrons, at the zone-boundary point k = (0.5, 0.5, −0.5): the conductivity mass is 0.40, and α uses ⟨√m⟩² = 0.45. Summed over the polar modes, α is 1.50, and with a mean phonon of 33 meV the length √(ħ/2mω) is 16.0 Å. The polaron is bound by 50.7 meV, and its mass is 0.55. With the band's anisotropy, the coupling is taken to add to the polaron's mass as α = 1.71 would in a round band. By direction and band, the masses run from about 0.29 to 1.4 or more, so one mass stands for them only roughly. None of these numbers for the electrons counts as a value, since in r²SCAN+rVV10 another valley at the zone-boundary point k = (0, 1, 0), or a flat stretch of the band, lies within 0.05 eV of their edge, and the model leaves that out.", "Holes, at Γ: the conductivity mass is 0.75, and α uses ⟨√m⟩² = 0.64, over 3 bands. Summed over the polar modes, α is 1.79, and with a mean phonon of 33 meV the length √(ħ/2mω) is 13.4 Å. The polaron is bound by 60.8 meV, and its mass is 1.1. The bands' mixing, which is left out, would make the polaron heavier. By direction and band, the masses run from about 0.20 to 0.96 or more, so one mass stands for them only roughly."]}, "run_times": {"this_property": ["r²SCAN+rVV10 finite-difference Γ-point phonons with their ground state (12 atoms, 36 k-points): 97 s on 16 vCPUs (Intel Xeon).", "r²SCAN DFPT permittivity and Born charges with their ground state (12 atoms, 36 k-points, further k-points of its own for the field's response): 35 s on 16 vCPUs (AMD EPYC).", "r²SCAN+rVV10 single point with band energies, 2 runs (12 atoms, 36 k-points): 23 s (bands at 105 k-points) and 25 s (bands at 189 k-points) on 16 vCPUs (Intel Xeon).", "r²SCAN+rVV10 single point with band energies, 2 runs (12 atoms, 36 k-points, bands at 5 k-points): 12 to 14 s each on 4 vCPUs (Intel Xeon).", "Together these used 50 vCPU-minutes."]}}